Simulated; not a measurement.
{"formula": "Ti2Fe2CoRhGa2", "space_group": "P-4m2", "property": "plasma frequency and Fermi velocity", "method": {"name": "r²SCAN", "program": "The DFT code and BoltzTraP2 26.3.1", "known_error": "In our tests on 28 metals, its plasma frequencies missed the measured ones by 13% in the median and were mostly too high, most of all in the magnets Fe and FeSn, at 1.7 and 2.6 times the measured."}, "notes": ["BoltzTraP2 interpolated the bands from 3372 irreducible k-points. The sums over the Fermi surface are at 300 K, without spin–orbit coupling. The plasma frequency is Drude's, unscreened. All electrons are taken to have one mean free path λ, which isn't calculated. Correlations that make electrons heavier are left out.", "These are the figures of the magnetic order that is given, and can change much with that order.", "The remaining notes are on the crystal's structure and ground state.", "r²SCAN puts the magnetic metals Cr, Fe and Co too low in energy beside many of their compounds, so one that has been made can seem unstable, most of all where that element is among its competing phases."], "caution": "Some of these results are doubtful; see the notes after them.", "values": {"plasma_frequency_eV": 0.68, "rms_fermi_velocity_1e5_m_per_s": 2.16, "resistivity_times_mean_free_path_1e-16_ohm_m2": 256, "lowest_plasma_frequency_eV": 0.61, "highest_plasma_frequency_eV": 0.72, "resistivity_times_mean_free_path_along_best_axis_1e-16_ohm_m2": 226, "resistivity_times_mean_free_path_along_worst_axis_1e-16_ohm_m2": 347}, "structure": {"cell": {"a": 4.134, "c": 5.857}, "sites": [["Ti", "2g", 0, 0.5, 0.2442], ["Fe", "1a", 0, 0, 0], ["Fe", "1c", 0.5, 0.5, 0.5], ["Co", "1b", 0.5, 0.5, 0], ["Rh", "1d", 0, 0, 0.5], ["Ga", "2g", 0, 0.5, 0.7574]], "relaxed_in": "r²SCAN", "starting_structure": "a calculated one from the Open Quantum Materials Database"}, "ground_state": {"method": "r²SCAN", "program": "dft", "energy_above_hull_meV_per_atom": 44, "magnetic_order": "antiferromagnetic"}, "notes_on_the_results": {"notes": ["The plasma frequency is 0.72 eV in the ab plane and 0.61 along c, with a root mean square of 0.68. On their own k-mesh, these sums have 0.048 states per eV and atom at the Fermi level.", "The resistivity times λ is 226 × 10⁻¹⁶ Ω m² in the ab plane and 347 along c, with a harmonic mean of 256.", "In this method it has few carriers, whose number rests on a slight overlap of the bands, so these figures are only rough.", "The remaining notes are on the crystal's structure and ground state.", "DFT often gives a metal weak moments that the real one lacks, so this one's may not be real."]}, "run_times": {"this_property": ["r²SCAN single point with band energies, 18 runs (16 atoms, 432 k-points, spin-polarised): from 96 s (bands at 185 k-points) to 2.8 min (bands at 320 k-points) on 16 vCPUs (AMD EPYC), summing to 42 min.", "BoltzTraP2, band interpolation and Boltzmann transport, 4 runs (16 atoms, 12 bands): from 4 s (74 irreducible k-points) to 14 s (1,233 irreducible k-points) on 4 vCPUs (AMD EPYC), summing to 27 s.", "BoltzTraP2, band interpolation and Boltzmann transport (16 atoms, 12 bands, 3,372 irreducible k-points): 86 s on 32 vCPUs (AMD EPYC).", "Together these used 12 vCPU-hours."]}}